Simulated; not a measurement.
{"formula": "AgAuIn2O4", "space_group": "P-6m2", "property": "point defect", "of": {"defect": "Cr on In's site"}, "method": {"name": "r²SCAN supercell at one k-point, searched from several starting structures in PBEsol, corrected for its size, and set against HSE06's band edges", "program": "VASP 6.6.1, with our DFT code for the band edges and the permittivity, and pydefect 0.10.1 for the correction", "known_error": "Twenty-nine levels of Ti to Cu, nearly all in tetrahedral semiconductors, were 0.2 eV from measured ones on average, but both in gaps of over 3.5 eV were 0.8 too high; formation energies were 0.5 eV off for Schottky and Frenkel pairs, nearly all in halides, and a like calculation of neutral oxygen vacancies was 0.8 eV off; those tests had no host whose gap r²SCAN closes."}, "notes": ["Charges from +3 to −1 were calculated, in a supercell of 72 atoms whose images lie 9.9 Å apart. There, at one mean-value k-point, away from Γ, VASP relaxed 29 defect structures with PBEsol, and then, with r²SCAN, the best at each charge that the defect held. A relaxation stops, often at its first step in the second functional, once it is predicted to gain under 4 meV more in the first or 8 meV in the second, and that gain is counted. One that runs out of steps may have up to 50 meV left. The size correction (after Kumagai and Oba) uses a static permittivity of 7.4 to 8.8 by axis, from our DFT code's perturbation theory with r²SCAN. That functional gives this crystal next to no gap, so the permittivity is a rough one, from a coarse k-mesh that avoids the points of high symmetry, and with the response to a field in HSE06.", "Only the nearest neighbours are listed, so longer bonds may be left out.", "The remaining notes are on the crystal's structure and ground state.", "r²SCAN puts Cu's and Ag's filled d levels too high, so such a compound's gap is typically 0.8 to 1.5 eV too narrow, and can close."], "caution": "Some of these results are doubtful; see the notes after them.", "values": {"stable_charges": null, "transition_levels": null, "formation_energy_with_fermi_level_at_valence_band_top_eV": null, "formation_energy_with_fermi_level_in_mid_gap_eV": null}, "structure": {"cell": {"a": 3.301, "c": 12.506}, "sites": [["Ag", "1a", 0, 0, 0], ["Au", "1d", "1/3", "2/3", 0.5], ["In", "2i", "2/3", "1/3", 0.2519], ["O", "2g", 0, 0, 0.1667], ["O", "2h", "1/3", "2/3", 0.336]], "relaxed_in": "r²SCAN", "starting_structure": "a calculated one from the Open Quantum Materials Database"}, "ground_state": {"method": "r²SCAN", "program": "our DFT code", "energy_above_hull_meV_per_atom": 19, "magnetic_order": "none"}, "notes_on_the_results": {"notes": ["The band edges are HSE06's, by our DFT code, 0.7 eV apart. Aligned by the mean electrostatic potential, HSE06's valence-band top lies 0.47 eV below r²SCAN's, and its conduction-band bottom 0.23 eV above r²SCAN's, whose gap is 0.03 eV with the supercell's settings. Since its bands meet or nearly do, r²SCAN's edges needn't be the same states as HSE06's, so whatever rests on them is rough. Spin–orbit coupling is left out, and may narrow that gap by up to a few tenths of an eV. Unless it is said below, a deep level stays put while those edges move, so its depth changes by that edge's shift.", "The defect's levels aren't settled, since at a charge of +1 and −1 a run didn't finish or didn't settle.", "The study goes on without counting those runs of the defect, so none of the numbers below is settled. That leaves no calculated state at a charge of +1 and −1, though one there may be stable. It may lie far lower, so any formation energy below may be far too high, and any charge beyond those that were calculated is a guess. The states that are counted give no level in the gap.", "At a charge of 0, with three unpaired electrons and 94% of the atoms' spin on one Cr, it has 6 O at 2.02 Å, where In had 6 O at 2.18 Å.", "Formation energy, not settled: 0.97 eV with the Fermi level in mid-gap (0.97 eV at the valence-band top and 0.97 eV at the conduction-band bottom), with chemical potentials, counted from the elements at 0 K, of −6.44 eV for Cr and −4.10 eV for In, in equilibrium with solid AgAu₃ from the Materials Project, solid In₂O₃ from the Materials Project, solid AgAuO₂ from the Materials Project, solid AgInO₂ from the Materials Project and solid Ag₂CrO₄ from the Materials Project. By these energies the crystal can't form from O₂ at 1000 K and 1 bar (−1.10 eV for O), so, of the growths that its competing phases allow, the one that needs the least of that gas is taken, whether or not it is the best. These energies put the crystal 19 meV per atom above its competing phases of other formulas, which is within the functional's error, so it is taken as level with them, which narrows the chemical potentials' range or fixes them.", "At a charge of +1 and −1 at least one starting structure didn't settle, or rearranged the whole cell, and is left out. Where Cr has a partly filled d or f shell, its levels are less sure, since r²SCAN misplaces such a shell.", "The remaining notes are on the crystal's structure and ground state.", "Spin–orbit coupling takes the ground state's density of states at the Fermi level from 0.02 to 0.11 per eV per atom."]}, "run_times": {"this_property": ["Our DFT code, r²SCAN single point (8 atoms, 98 k-points): 6 s on 4 vCPUs (AMD EPYC).", "Our DFT code, HSE06 single point with band energies (8 atoms, 192 k-points, bands at 4 k-points): 58 s on 16 vCPUs (AMD EPYC).", "Our DFT code, HSE06 single point (8 atoms, 192 k-points): 23 s on 16 vCPUs (AMD EPYC).", "Our DFT code, r²SCAN single point with band energies (8 atoms, 243 k-points, bands at 4 k-points): 11 s on 4 vCPUs (AMD EPYC).", "Our DFT code, r²SCAN DFPT permittivity and Born charges with their ground state (8 atoms, 98 k-points): 4.7 min on 4 vCPUs (AMD EPYC).", "Our DFT code, HSE06 DFPT permittivity and Born charges with their ground state (8 atoms, 98 k-points): 16 min on 16 vCPUs (AMD EPYC).", "Our DFT code, r²SCAN DFPT Γ-point phonons with their ground state (8 atoms, 98 k-points): 22 min on 4 vCPUs (AMD EPYC).", "pydefect, finite-size charge corrections, 27 runs: 2 to 4 s each on 4 vCPUs, summing to 70 s.", "Its runs, timed or not, include those on the perfect crystal, and any on an element, but not those behind its hull of competing phases."]}}